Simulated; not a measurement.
{"formula": "Ba2Cd2P3", "space_group": "C2/m", "property": "refractive index and optical absorption", "method": {"name": "r²SCAN+rVV10 by independent particles, moved to HSE06's gap, without excitons, local fields, phonons or spin–orbit coupling", "program": "dft", "known_error": "In our tests on 54 crystals with direct gaps over 1.2 eV, it missed the refractive index measured below the gap by 3% on average, while Abbe numbers were about a quarter too high, and absorption near the edge was often only half the measured."}, "notes": ["Local fields, which are strong in a molecule or a molecular ion, would lower the index most along its bonds, and can halve the birefringence.", "Coordinates of k are in the reciprocal axes of the conventional cell."], "caution": "Some of these results are doubtful; see the notes after them.", "values": {"refractive_index_at_long_wavelengths": 3.13, "electronic_permittivity": 9.81, "refractive_index_at_589_nm": 3.66, "refractive_index_at_589_nm_by_polarisation": {"along b": 3.44, "at 6° from a": 3.62, "nearly perpendicular to the ab plane": 3.93}, "birefringence_at_long_wavelengths": 0.195, "birefringence_at_589_nm": 0.492, "abbe_number": null, "onset_of_direct_absorption_at_1_per_μm_eV": 1.37, "onset_above_band_gap_eV": 0.5, "onset_of_direct_absorption_at_10_per_μm_eV": 1.97, "direct_absorption_at_589_nm_per_μm": 11, "efficiency_of_an_ideal_solar_cell_0.5_μm_thick_by_direct_absorption_percent": 20.6}, "structure": {"cell": {"a": 16.911, "b": 4.439, "c": 12.427, "beta": 126.87}, "sites": [["Ba", "4i", 0.1103, 0, 0.4549], ["Ba", "4i", 0.2284, 0, 0.829], ["Cd", "4i", 0.0911, 0, 0.1511], ["Cd", "4i", 0.4585, 0, 0.1835], ["P", "4i", 0.1149, 0, 0.9602], ["P", "4i", 0.3507, 0, 0.7043], ["P", "4i", 0.4345, 0, 0.3906]], "relaxed_in": "r²SCAN+rVV10", "starting_structure": "a calculated one, made by putting other elements into a structure from the Materials Project or the Crystallography Open Database and relaxing it with the learned potential PET-OMat"}, "ground_state": {"method": "r²SCAN+rVV10", "program": "dft", "energy_above_hull_meV_per_atom": 0, "magnetic_order": "none"}, "notes_on_the_results": {"notes": ["Every transition is moved up by 0.40 eV, which makes the least direct gap 0.88 eV, as in HSE06. That is also its band gap.", "The transition across r²SCAN+rVV10's least direct gap, at the zone-boundary point k = (1, 0, 0), is weak: its Kane energy 2|p|²/m is 0.25 eV, as a mean over polarisations. The first transition at that point whose mean Kane energy is 1 eV or more lies 1.59 eV higher.", "Direct absorption that is under 1 per μm, but can still matter in a thick piece, begins at the least direct gap of 0.88 eV.", "Some polarisation reaches 1 per μm at 0.90 eV, but from 1.00 to 1.29 eV none does, and only at 1.73 eV do they all. The first polarisation lies along b and the last at 20° from a, 90° apart. In between, the strongest absorption falls back to 0.34 per μm, at 1.08 eV.", "Up to 8 eV, the mean ε₂, smoothed by 0.1 eV, has a peak of 12 at 4.1 eV.", "Light of 589 nm lies above the direct gap, so the index there is the real part of a complex one, which we haven't tested and which can change fast with the wavelength. The mean index rises by 0.0952 from 656 to 486 nm, for an Abbe number of 28.0, which doesn't count, since the crystal absorbs at or near those wavelengths.", "Sunlight (AM1.5G) offers 52.1 mA/cm² above the band gap of 0.88 eV, of which a film 500 nm thick on a mirror, with no reflection at its front, absorbs 38.5. With only the radiative loss of a perfect absorber with that gap, a film's efficiency would be 20.6%.", "A weaker band lies below the main absorption, and the onset at 1 per μm may be either's.", "The onsets share the error of HSE06's gap. In our tests on 27 semiconductors to which it gave under 1 eV, HSE06 missed the measured gap by 0.2 eV on average.", "The remaining notes are on the crystal's structure and ground state.", "In r²SCAN+rVV10, a gap as narrow as this crystal's is often half the real one, or less."]}, "run_times": {"this_property": ["HSE06 single point with band energies (14 atoms, 48 k-points, bands at 4 k-points): 43 s on 16 vCPUs (Intel Xeon).", "r²SCAN+rVV10 single point with independent-particle optics (14 atoms, 108 k-points, 163 bands, k·p interpolation between the k-points): 34 s on 16 vCPUs (Intel Xeon).", "r²SCAN+rVV10 single point with independent-particle optics (14 atoms, 108 k-points, 1 k-point for the optics, 39 empty bands): 29 s on 16 vCPUs (Intel Xeon).", "Together these used 28 vCPU-minutes."]}}